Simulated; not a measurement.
{"formula": "BaMgF4", "space_group": "Cmc2_1", "property": "the elastic constants, and the bulk, shear and Young's moduli", "method": {"name": "small strains, starting from the crystal as relaxed in rVV10", "program": "VASP 6.6.1", "run_in": "rVV10", "as_run": ["VASP strained the relaxed crystal, in rVV10."], "by_quantity": ["bulk modulus: rVV10, Hill's mean"], "in_general": "The cell is strained slightly along each independent direction, its atoms are relaxed, and the elastic constants are read from the stresses, in the ground state's own method and magnetic order. The moduli are Hill's means for a dense polycrystal at 0 K. They say how a perfect crystal gives at first, and nothing of when it yields or breaks. Our DFT code, VASP or ABINIT gives the forces and stresses, and our own scripts fit the constants to them. Outside our DFT code they also relax the atoms, and they correct VASP's stress for its cutoff."}, "notes": ["VASP strained the relaxed crystal, in rVV10."], "structure": {"cell": {"a": 4.151, "b": 14.561, "c": 5.864}, "sites": [["Ba", "4a", 0, 0.1482, 0], ["Mg", "4a", 0, 0.4141, 0.0375], ["F", "4a", 0, 0.0786, 0.5469], ["F", "4a", 0, 0.3029, 0.2343], ["F", "4a", 0, 0.3332, 0.7716], ["F", "4a", 0, 0.4741, 0.3507]], "relaxed_in": "rVV10", "starting_structure": "a measured one from the Crystallography Open Database"}, "values": {"bulk_modulus_in_GPa": 60, "shear_modulus_in_GPa": 32, "Young's_modulus_in_GPa": 81}, "notes_on_the_results": {"notes": ["Elastic constants in GPa (atoms relaxed under strains of about 1%, x along a and y in the plane of a and b): C₁₁ = 137, C₁₂ = 36.3, C₁₃ = 65.8, C₂₂ = 79.3, C₂₃ = 28.7, C₃₃ = 97.1, C₄₄ = 23.5, C₅₅ = 52.4, C₆₆ = 31.1.", "A polycrystal, by Hill's mean: bulk modulus 60.4 GPa, shear modulus 31.9 GPa, Young's modulus 81.4 GPa, Poisson's ratio 0.28."]}, "run_times": {"this_calculation": ["The learned potential PET-OMat, finite-difference Hessian to precondition DFT's relaxation, 7 runs (12 atoms): 11 to 12 s each on 4 vCPUs (AMD EPYC), summing to 83 s.", "VASP, rVV10 relaxation in a fixed cell for the elastic constants, 7 runs (12 atoms, 135 k-points): from 2.4 min to 6.3 min (both of those: 2 steps) on 16 vCPUs, summing to 35 min.", "Together these used 9.5 vCPU-hours."]}}